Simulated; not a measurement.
{"formula": "MoO2", "space_group": "P4_2/mnm", "property": "core-level shift in X-ray photoemission", "of": {"line": "Mo 3d", "reference": "molybdenum, in space group 229"}, "method": {"name": "r²SCAN without a U or spin–orbit coupling, with a core electron lifted to the Fermi level on one atom in a supercell of 48 atoms, and the valence electrons relaxed (ΔSCF). Our own script subtracts the reference crystal's result", "program": "VASP 6.6.1", "known_error": "Our only tests on magnets were ten lines of Fe, Co, Ni, NiO, Co₃Sn₂S₂, CuBi₂O₄ and VN (to which r²SCAN gives moments), of which divalent Cu's lay 1.5 eV below the measured one, and the others from 0.7 below to 0.4 above, while in ionic oxides without moments most lines were about 1 eV too high."}, "notes": ["A positive shift is a higher binding energy than the reference's. The initial-state part is from the level's depth in the ground state, and the screening part is positive where the hole is screened less well than in the reference. Satellites, vibrations and surfaces are left out.", "The level's depth is from the crystal's own cell, and the screening part from two runs of the supercell with the same settings, with the hole and without. There the hole's atom is a species of its own, and the others may have softer PAW files.", "The reference was calculated at its measured structure.", "The remaining notes are on the crystal's structure and ground state.", "r²SCAN+U can choose the wrong magnetic order, or give one to a crystal that really has none."], "caution": "Some of these results are doubtful; see the notes after them.", "structure": {"cell": {"a": 4.655, "c": 3.201}, "sites": [["Mo", "2a", 0, 0, 0], ["O", "4f", 0.3033, 0.3033, 0]], "relaxed_in": "r²SCAN+U (U = 2.7 eV on Mo)", "starting_structure": "a calculated one from the Materials Project"}, "values": {"binding_energy_shift_eV": null, "counted_from": "the Fermi level", "reference_counted_from": "the Fermi level"}, "ground_state": {"method": "r²SCAN+U", "program": "our DFT code", "energy_above_hull_meV_per_atom": 0, "magnetic_order": "ferromagnetic"}, "notes_on_the_results": {"notes": ["A magnetic oxide or halide that has no gap here may be a false metal, whose orbitals can rearrange throughout the supercell once the hole lowers the symmetry, and so make the hole too cheap. In a cell of 24 atoms a hole's cost differs by 0.60 eV, for that reason or another, so these numbers aren't counted as this crystal's values.", "These are the figures that aren't counted. Mo: 229.72 eV, which is 1.82 higher than in molybdenum: +1.12 from the level's depth in the ground state, and +0.70 from the screening of the hole.", "The spins were started in the crystal's ferromagnetic order, but without its U. The reference, molybdenum, is calculated with no moments allowed, so any shift includes what the moments themselves do. The calculated moment on Mo, if it is real, would split the line into a multiplet. That is left out, since the level is averaged over both spins, so a spectrum's tallest peak may lie elsewhere. The hole changes its atom's valence moment from 1.2 to 0.1 μB. A real line then has satellites, and this is the energy of its best screened part.", "The remaining notes are on the crystal's structure and ground state.", "The crystal's relaxation moved far from the starting structure.", "The crystal's relaxation began in space group P2_1/c with 12 atoms in the primitive cell, and ended within 0.03 Å of the higher symmetry of space group P4_2/mnm.", "Learned potentials relaxed some other structures of this formula and put them higher, and DFT didn't calculate them, so one may still be lower.", "The crystal comes out as a metal with its U, which suits insulators: a U favours moments, and an order of charges or orbitals that would open a gap can be missed.", "A U works against bonds between atoms of Mo or W, and favours moments in their place: in our tests with r²SCAN, it removed the pairs of MoO₂'s measured structure, and took the real La₂Mo₂O₇ from 9 to 67 meV per atom above the hull. Here such atoms have moments and lie near enough to bond, so those moments, the structure and any gap may be false, and the crystal may seem more stable than it is."]}, "run_times": {"this_property": ["VASP, r²SCAN ground state with its core levels, 2 runs: 26 s (1 atom, 24×24×24 k-mesh) and 5.2 min (12 atoms, 672 k-points, spin-polarised) on 16 vCPUs (AMD EPYC).", "VASP, r²SCAN ΔSCF core-level binding energy from a ground state and a core-hole run, 3 runs: from 4.3 min (27 atoms, 4×4×4 k-mesh) to 40 min (48 atoms, 48 k-points, spin-polarised) on 16 vCPUs, summing to 52 min.", "Together these used 15 vCPU-hours.", "Its runs, timed or not, include those on its reference."]}}